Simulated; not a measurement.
{"film": "amorphous In–Ga–Mg oxide (In:Ga:Mg = 1:1:1)", "defect": "one added H", "series": "Added H atoms in amorphous In–Ga–Mg oxide (In:Ga:Mg = 1:1:1), from site to site", "method": "Plane-wave PAW DFT in our DFT code, at the one k-point (¼, ¼, ¼) and at the film's own fixed lattice. r²SCAN found the structures, with the middle of a smooth cutoff at 330 eV in the searches and then at 540 eV. HSE06, DD-PBE0 and HISS are single points at those structures, at 510 eV. DD-PBE0 has 1/ε∞ = 0.3 of exact exchange, by the film's calculated ε∞, and HISS is a double range-separated hybrid. An even number of electrons was relaxed without spin, and then tested for a lower magnetic state in r²SCAN, but in the hybrids only at saddles with a narrow gap. \"HSE06, relaxed\" is no single point, but has each structure converged again in HSE06. At each charge DFT relaxed starting structures about the site, and for a full shell that stayed there a learned potential proposed more. The lowest form at the site was taken, which needn't be the lowest in the cell. Where hops were searched, it then settled, step by step, into any lower minimum that it reaches with its electrons kept, either over less than 0.2 eV or, if that minimum is no hop away, by a way no higher than its lowest hop. Values are for the settled form unless they say otherwise. H was searched throughout one sphere, of radius 3.5 Å about an O, so its forms lie at different places. At +1 it's a hydroxyl. At −1 it was searched as H⁻ on metal, and separately as a hydroxyl beside two electrons that metals trap within 4.2 Å of the H, and a level takes the lower of those in each method unless it says otherwise. That second search mostly began by drawing two metals together as the O between them made way, or by making room for a lone pair on any Sn, Sb or Ge. It had no learned potential, hops or settling, so how fast its form arises is unknown, and charge 0 wasn't started from it. A hop moves an O or H by over 1.5 Å to another site, or changes what an H is bonded to. It keeps any trapped electrons at every minimum and saddle on its way, and in r²SCAN has a barrier back of at least 0.15 eV. Its barrier is r²SCAN's highest saddle over the start, with no zero-point energy or correction for images. Where it has several, those within 0.1 eV of that one were tested too, and some lower ones, as where its prefactor is large. Its rate adds the waiting time over any of them that lengthens the wait by a quarter or more in some method. An untested one may still be the slowest. A rate is along that one way, and counts no time in any minimum but the start. A hop's end may fall further. A single hop may be undone, so these aren't the activation energies of diffusion. Climbing-image nudged elastic bands (NEBs) ran towards the likeliest neighbouring minima. A saddle was sought at each hump, and any that converged was relaxed down both sides, until saddles, or NEBs with no hump, joined the two ends, or a few rounds had run. The lowest hops found are given, with each sort of end in turn. Rates are from harmonic transition-state theory with quantum modes and no thermal expansion, times Skodje and Truhlar's tunnelling factor for a parabolic barrier. A prefactor is one saddle's rate divided by exp(−barrier/kT), so it includes the zero-point energy, which the barrier leaves out. Every method's rate has r²SCAN's prefactor, in which any other mode within 15 cm⁻¹ of zero counts as 15. The modes are the whole cell's, at the lower cutoff. Structures and charges are r²SCAN's. A metal counts as bonded to O and to H within 2.65 and 2.45 Å for In, 2.35 and 2.2 Å for Ga and 2.65 and 2.45 Å for Mg. A bond to O is broken or made if it passes that by 0.15 Å on both sides. Coordinates are in Å from the O, the vacant site, the H or the middle of two H.", "film's_making": "The film is modelled by 6 cubic and periodic cells of 154 atoms, with no surface and no hydrogen of their own. They're fully oxidised (In at +3, Ga at +3, Mg at +2), so no cation dopes them, and they have no carriers. A learned potential cooled each from a melt, at 30 K/ps from 1,900 to 700 K, at no pressure. Its cations began mixed at random, and cells so small can't show whether they would separate. r²SCAN relaxed the cells to zero pressure, though a cube keeps a shear stress, mostly of 1 to 2 GPa, and aged them: it put a vacancy (neutral, and +2) or a proton at each O, or a hydride beside each metal atom, relaxed, undid that and relaxed again, and kept forms that were over 0.04 eV lower with no O–O or metal–metal bond. A wider search can still find lower ones. A sputtered or ALD film isn't made so, and its structure may differ.", "known_errors": "A random sample of defects was repeated, across some tens of amorphous oxides of In or Sn with various other cations. At the same structures, 55 r²SCAN barriers differed in VASP by 0.04 eV (root mean square; 5% of their mean). Against the RPA at the same structures, 227 barriers differed by 14% of their mean in r²SCAN, 8% in HSE06, 7% in DD-PBE0 and 18% in HISS (root mean squares). On average r²SCAN's were 7% lower, and HISS's 7% higher. The following tests are of the same methods in amorphous In–Ga–Zn oxides, and not in this film. At 34 sites r²SCAN's search was repeated with twice the effort and another seed. Of their 50 lowest barriers, 37 stayed within 0.05 eV. The rest moved by a median of 24%, and three several-fold, mostly as the defect began in another form. At the full cutoff and with opposite finite differences, 12 hops' r²SCAN prefactors moved by 0.08 of a decade (root mean square; 20%), but the harmonic approximation itself wasn't tested. Converged again in cells eight times as large, in r²SCAN at the lower cutoff, 61 barriers moved by 0.10 eV (root mean square; 12% of their mean), and most where the defect rearranges the film widely. Nine more had saddles whose filled level lay over r²SCAN's conduction edge or within 0.3 eV of it, and at least four of those ionised. Even with their electrons kept at the defect, the nine fell by 25% on average (17% in HSE06 at those structures), and two by over 75%. ", "lab_check": "Nothing that this method gives for defects in this film has been checked against measurements. Against six measured amorphous oxides with Sn or Mg, HSE06's gaps were on average 31% too narrow, and HISS's and DD-PBE0's 12 and 15% off (root mean squares). What follows is of the same method in oxides of In, Ga and Zn alone. We found no measurement of single hops in a film, or of H⁻'s, so only H⁺'s long-range diffusion was tested. For H⁺ in crystalline In₂O₃, HSE06's diffusivity at 450 °C was 6 times the measured one, within our bar of 30 times, but its activation energy was 44% (0.21 eV) too high, which misses our bar of 25%. In amorphous InGaZnO₄, HSE06's diffusivity (a geometric mean of eight cells) was off from four measured ones by a factor of 12 (from the logarithms' root mean square), within the bar of 30, being about 12 times too low at 100 °C and 19 times too high at 400. Its activation energy was 54% (0.44 eV) over the slope through those four, which misses the bar of 25%, and the other methods' were 46 to 68% over. The search was widened after the first comparison, in which HSE06 had a factor of 14 and 61%. The four are from one study, by way of a later paper's figure, of films rich in H whose ratio we took to be 1:1:1, and don't lie on one line: deuterium's slope up to 200 °C is 0.89 eV, and H's from 300 °C is 1.29. In crystalline ZnO, where we set no bar as measured slopes disagree, HSE06's diffusivity at 300 °C was about 85 times two measured ones, which traps may lower. Models of films' anneals and transistors' drift that were built on like calculations have missed their tests against measurements.", "cell": {"atoms": "In22 Ga22 Mg22 O88", "side_Å": 12.36, "film's_density_g/cm³": 5.2}, "site": "cell 3, site 128, an O that was chosen at random, apart from its cell's others", "charges": [{"charge": "+1", "start": {"hydrogen_is": "a hydroxyl", "hydrogen": [{"nearest_O_Å": 0.98, "next_O_Å": 1.91, "between_those_O_Å": 2.86, "nearest_O's_metals": "Mg at 2.03 Å (5 O), In at 2.17 Å (6 O), In at 2.19 Å (6 O)", "Bader_charge_e": 0.61}]}, "search": "16 relaxations at neighbouring places, 32 NEBs and 46 saddles", "hops": [{"hop": "the proton moves to another O", "saddles_on_the_way": 1, "H_moves_Å": [1.49], "film's_change": {"furthest_move": "O by 0.47 Å", "bonds_broken": "2 In–O", "bonds_made": "2 In–O"}, "saddle": {"its_unstable_mode_moves_most": "H", "hydrogen": [{"nearest_O_Å": 1.226, "next_O_Å": 1.23, "between_those_O_Å": 2.44, "nearest_O's_metals": "Mg at 2.09 Å (5 O), In at 2.10 Å (5 O), In at 2.12 Å (5 O)", "Bader_charge_e": 0.61}], "atoms_within_3.5_Å_of_the_moving_H_xyz": "H 0.00 0.00 0.00; O 0.29 0.26 1.16; O -0.23 -0.53 -1.08; In 0.66 -1.80 1.09; O -2.40 0.89 -0.56; In -0.81 1.80 -1.76; In 1.63 1.91 1.21; In -2.33 -1.24 -0.92; O -1.51 -2.30 0.72; O 0.54 2.79 -0.35; In 0.59 -2.15 -2.13; Mg -0.64 0.17 3.03; O 1.00 1.38 -2.78; O 2.57 -1.43 -1.57; In 2.74 0.76 -1.87; O 3.26 1.05 0.12; O 0.93 -3.36 -0.31", "imaginary_wavenumber_cm⁻¹": 992}, "end": {"hydrogen_is": "a hydroxyl", "hydrogen": [{"nearest_O_Å": 0.995, "next_O_Å": 1.74, "between_those_O_Å": 2.73, "nearest_O's_metals": "In at 2.11 Å (5 O), In at 2.24 Å (5 O), In at 2.52 Å (6 O)", "Bader_charge_e": 0.6}]}, "end_over_the_start_eV": {"r²SCAN": 0.32, "HSE06": 0.25, "DD-PBE0": 0.23, "HISS": 0.17, "HSE06, relaxed": 0.27}, "barrier_eV": {"r²SCAN": 0.49, "HSE06": 0.47, "DD-PBE0": 0.46, "HISS": 0.46, "HSE06, relaxed": 0.48}, "barrier's_range_across_methods": {"eV": 0.04, "percent_of_their_mean": 8}, "zero-point_change_eV": -0.11, "rates": {"100 °C": {"prefactor_THz": 150.0, "log10_of_the_rate_per_second": {"r²SCAN": 7.5, "HSE06": 7.9, "DD-PBE0": 7.9, "HISS": 8.0, "HSE06, relaxed": 7.7}, "range_in_decades": 0.5, "H's_rate_over_D's": 4.1}, "250 °C": {"prefactor_THz": 49.0, "log10_of_the_rate_per_second": {"r²SCAN": 8.9, "HSE06": 9.2, "DD-PBE0": 9.2, "HISS": 9.3, "HSE06, relaxed": 9.1}, "range_in_decades": 0.4, "H's_rate_over_D's": 2.8}, "400 °C": {"prefactor_THz": 27.0, "log10_of_the_rate_per_second": {"r²SCAN": 9.7, "HSE06": 10.0, "DD-PBE0": 10.0, "HISS": 10.0, "HSE06, relaxed": 9.9}, "range_in_decades": 0.3, "H's_rate_over_D's": 2.3}}}, {"hop": "the proton moves to another O", "saddles_on_the_way": 1, "H_moves_Å": [2.3], "film's_change": {"furthest_move": "In by 0.67 Å", "move_over_0.5_Å": "1 In and 1 O", "bonds_broken": "1 In–O and 1 Ga–O", "bonds_made": "3 In–O"}, "saddle": {"its_unstable_mode_moves_most": "H", "hydrogen": [{"nearest_O_Å": 1.231, "next_O_Å": 1.24, "between_those_O_Å": 2.44, "nearest_O's_metals": "In at 2.22 Å (5 O), In at 2.30 Å (5 O), In at 2.46 Å (6 O)", "Bader_charge_e": 0.59}], "atoms_within_3.5_Å_of_the_moving_H_xyz": "H 0.00 0.00 0.00; O 0.29 0.95 -0.73; O 0.12 -0.90 0.84; In 1.82 0.35 1.10; In -0.92 -0.07 -2.29; O -0.40 -2.22 -1.66; O 0.51 1.54 2.30; O -2.57 -0.75 -1.05; Ga -2.96 0.17 0.55; In 0.35 -2.98 0.32; O -2.21 1.91 0.77; Mg -0.81 -1.33 2.59; Ga -0.70 2.66 1.61; O 3.17 -0.45 -0.35; O 0.90 -0.17 -3.28", "imaginary_wavenumber_cm⁻¹": 1126}, "end": {"hydrogen_is": "a hydroxyl", "hydrogen": [{"nearest_O_Å": 0.982, "next_O_Å": 1.84, "between_those_O_Å": 2.82, "nearest_O's_metals": "In at 2.23 Å (5 O), In at 2.33 Å (5 O), In at 2.41 Å (6 O)", "Bader_charge_e": 0.58}]}, "end_over_the_start_eV": {"r²SCAN": 0.04, "HSE06": -0.05, "DD-PBE0": -0.08, "HISS": -0.15, "HSE06, relaxed": -0.04}, "barrier_eV": {"r²SCAN": 0.6, "HSE06": 0.63, "DD-PBE0": 0.65, "HISS": 0.69, "HSE06, relaxed": 0.64}, "barrier's_range_across_methods": {"eV": 0.08, "percent_of_their_mean": 13}, "zero-point_change_eV": -0.13, "rates": {"100 °C": {"prefactor_THz": 1100.0, "log10_of_the_rate_per_second": {"r²SCAN": 6.9, "HSE06": 6.5, "DD-PBE0": 6.3, "HISS": 5.8, "HSE06, relaxed": 6.5}, "range_in_decades": 1.1, "H's_rate_over_D's": 6.3}, "250 °C": {"prefactor_THz": 260.0, "log10_of_the_rate_per_second": {"r²SCAN": 8.6, "HSE06": 8.3, "DD-PBE0": 8.2, "HISS": 7.8, "HSE06, relaxed": 8.3}, "range_in_decades": 0.8, "H's_rate_over_D's": 3.4}, "400 °C": {"prefactor_THz": 130.0, "log10_of_the_rate_per_second": {"r²SCAN": 9.6, "HSE06": 9.4, "DD-PBE0": 9.3, "HISS": 9.0, "HSE06, relaxed": 9.3}, "range_in_decades": 0.6, "H's_rate_over_D's": 2.6}}}, {"hop": "the proton moves to another O", "saddles_on_the_way": 1, "H_moves_Å": [3.68], "film's_change": {"furthest_move": "O by 0.42 Å", "bonds_made": "2 In–O"}, "saddle": {"its_unstable_mode_moves_most": "H", "hydrogen": [{"nearest_O_Å": 1.198, "next_O_Å": 1.25, "between_those_O_Å": 2.4, "nearest_O's_metals": "Mg at 1.98 Å (5 O), In at 2.13 Å (6 O), In at 2.23 Å (6 O)", "Bader_charge_e": 0.58}], "atoms_within_3.5_Å_of_the_moving_H_xyz": "H 0.00 0.00 0.00; O 0.14 -1.03 -0.60; O 0.33 1.09 0.51; In 1.83 0.23 -0.94; Mg -0.81 -1.68 1.02; Ga -0.53 2.38 -0.49; O 0.84 -0.95 2.29; O 0.40 1.38 -2.22; Mg 0.91 1.06 2.38; O -2.23 1.73 -1.10; O -2.77 -1.23 0.25; Ga -2.97 -0.03 -1.13; O -1.60 1.14 2.70; O 3.18 -0.93 0.48; In 0.41 -3.12 -1.33", "imaginary_wavenumber_cm⁻¹": 940}, "end": {"hydrogen_is": "a hydroxyl", "hydrogen": [{"nearest_O_Å": 1.015, "next_O_Å": 1.61, "between_those_O_Å": 2.61, "nearest_O's_metals": "Ga at 1.90 Å (5 O), Mg at 1.98 Å (4 O), In at 2.48 Å (6 O)", "Bader_charge_e": 0.61}]}, "end_over_the_start_eV": {"r²SCAN": 0.4, "HSE06": 0.44, "DD-PBE0": 0.47, "HISS": 0.53, "HSE06, relaxed": 0.45}, "barrier_eV": {"r²SCAN": 1.05, "HSE06": 1.12, "DD-PBE0": 1.17, "HISS": 1.27, "HSE06, relaxed": 1.13}, "barrier's_range_across_methods": {"eV": 0.22, "percent_of_their_mean": 19}, "zero-point_change_eV": -0.15, "rates": {"100 °C": {"prefactor_THz": 2000.0, "log10_of_the_rate_per_second": {"r²SCAN": 1.2, "HSE06": 0.2, "DD-PBE0": -0.5, "HISS": -1.9, "HSE06, relaxed": 0.0}, "range_in_decades": 3.0, "H's_rate_over_D's": 4.8}, "250 °C": {"prefactor_THz": 480.0, "log10_of_the_rate_per_second": {"r²SCAN": 4.6, "HSE06": 3.9, "DD-PBE0": 3.5, "HISS": 2.5, "HSE06, relaxed": 3.8}, "range_in_decades": 2.1, "H's_rate_over_D's": 3.0}, "400 °C": {"prefactor_THz": 240.0, "log10_of_the_rate_per_second": {"r²SCAN": 6.6, "HSE06": 6.0, "DD-PBE0": 5.7, "HISS": 4.9, "HSE06, relaxed": 5.9}, "range_in_decades": 1.7, "H's_rate_over_D's": 2.4}}}]}, {"charge": "−1", "start": {"hydrogen_is": "H on metal", "hydrogen": [{"nearest_O_Å": 2.565, "its_metals": "In at 1.85 Å (5 O), Mg at 2.02 Å (5 O)", "Bader_charge_e": -0.54}]}, "search": "40 relaxations at neighbouring places, 19 NEBs and 24 saddles", "ionising": "It can give electrons to the conduction band, as it becomes a hydroxyl. In r²SCAN the lowest such way found has its top 1.57 eV over the start. That is only an upper bound, and has no rate, since the band lies well over its true edge at this k-point.", "hops": [{"hop": "H moves among the metals", "saddles_on_the_way": 2, "H_moves_Å": [3.82], "film's_change": {"furthest_move": "O by 0.84 Å", "move_over_0.5_Å": "2 O, 1 In and 1 Ga", "bonds_broken": "4 In–O and 1 Ga–O", "bonds_made": "2 In–O and 1 Ga–O"}, "saddle": {"its_unstable_mode_moves_most": "H", "hydrogen": [{"nearest_O_Å": 2.355, "its_metals": "Ga at 1.60 Å (4 O)", "Bader_charge_e": -0.43}], "atoms_within_3.5_Å_of_the_moving_H_xyz": "H 0.00 0.00 0.00; Ga -0.25 -1.03 -1.20; O -0.75 0.93 2.03; O 0.47 0.45 -2.34; O -1.96 -1.52 0.10; O 1.36 -2.02 -0.97; Mg 1.02 -0.13 2.57; In -2.63 0.14 1.21; O 1.01 2.79 0.31; O 0.47 -2.05 2.15; In 1.31 2.33 -1.68; Mg -1.13 -2.79 1.33; In 3.10 -0.78 -0.96; O 3.04 1.35 -0.49; Mg -0.36 2.96 1.66; O -1.13 -1.95 -2.62", "imaginary_wavenumber_cm⁻¹": 98}, "end": {"hydrogen_is": "H on metal", "hydrogen": [{"nearest_O_Å": 2.398, "its_metals": "In at 1.80 Å (5 O), In at 2.37 Å (5 O)", "Bader_charge_e": -0.42}]}, "end_over_the_start_eV": {"r²SCAN": 0.37, "HSE06": 0.27, "DD-PBE0": 0.25, "HISS": 0.21, "HSE06, relaxed": 0.27}, "barrier_eV": {"r²SCAN": 0.87, "HSE06": 0.86, "DD-PBE0": 0.86, "HISS": 0.86, "HSE06, relaxed": 0.85}, "barrier's_range_across_methods": {"eV": 0.03, "percent_of_their_mean": 3}, "zero-point_change_eV": 0.02, "rates": {"100 °C": {"prefactor_THz": 1.1, "log10_of_the_rate_per_second": {"r²SCAN": 0.3, "HSE06": 0.4, "DD-PBE0": 0.4, "HISS": 0.5, "HSE06, relaxed": 0.6}, "range_in_decades": 0.3, "H's_rate_over_D's": 1.0}, "250 °C": {"prefactor_THz": 1.3, "log10_of_the_rate_per_second": {"r²SCAN": 3.7, "HSE06": 3.8, "DD-PBE0": 3.8, "HISS": 3.9, "HSE06, relaxed": 4.0}, "range_in_decades": 0.2, "H's_rate_over_D's": 1.0}, "400 °C": {"prefactor_THz": 1.5, "log10_of_the_rate_per_second": {"r²SCAN": 5.6, "HSE06": 5.7, "DD-PBE0": 5.7, "HISS": 5.8, "HSE06, relaxed": 5.8}, "range_in_decades": 0.2, "H's_rate_over_D's": 1.0}}}, {"hop": "from H on metal to a hydroxyl", "saddles_on_the_way": 3, "H_moves_Å": [2.12], "film's_change": {"furthest_move": "O by 1.24 Å", "move_over_0.5_Å": "7 O, 2 In and 1 Ga", "bonds_broken": "6 In–O, 1 Ga–O and 1 Mg–O", "bonds_made": "3 In–O, 1 Ga–O and 2 Mg–O"}, "saddle": {"its_unstable_mode_moves_most": "H", "hydrogen": [{"nearest_O_Å": 1.348, "next_O_Å": 2.9, "between_those_O_Å": 3.79, "nearest_O's_metals": "Ga at 1.85 Å (4 O), Ga at 1.86 Å (4 O)", "its_metals": "In at 1.89 Å (4 O)", "Bader_charge_e": 0.09}], "atoms_within_3.5_Å_of_the_moving_H_xyz": "H 0.00 0.00 0.00; O -1.29 0.33 -0.20; In 1.76 -0.27 0.64; Ga -1.95 -1.35 0.25; Ga -2.11 1.00 -1.71; O 1.93 1.90 1.06; In 0.19 2.92 -0.11; O -0.92 -2.62 1.02; O 2.58 -0.27 -1.77; Ga 1.55 -1.59 -2.45; O 0.04 -2.64 -2.15; O -1.27 2.67 -1.70; O -0.28 2.87 1.88", "imaginary_wavenumber_cm⁻¹": 955}, "end": {"hydrogen_is": "a hydroxyl", "hydrogen": [{"nearest_O_Å": 1.01, "next_O_Å": 3.0, "between_those_O_Å": 2.8, "nearest_O's_metals": "Ga at 1.89 Å (4 O), Ga at 1.89 Å (4 O)", "Bader_charge_e": 0.49}], "trapped_electrons": {"of_the_highest_filled_level": "In with 3 O has 28% (and gains 1.01 e)"}}, "end_over_the_start_eV": {"r²SCAN": 1.2, "HSE06": 1.08, "DD-PBE0": 1.11, "HISS": 1.21, "HSE06, relaxed": 1.07}, "barrier_eV": {"r²SCAN": 1.46, "HSE06": 1.42, "DD-PBE0": 1.46, "HISS": 1.56, "HSE06, relaxed": 1.41}, "barrier's_range_across_methods": {"eV": 0.15, "percent_of_their_mean": 10}, "zero-point_change_eV": -0.07, "rates": {"100 °C": {"prefactor_THz": 200.0, "log10_of_the_rate_per_second": {"r²SCAN": -5.4, "HSE06": -4.9, "DD-PBE0": -5.5, "HISS": -6.8, "HSE06, relaxed": -4.8}, "range_in_decades": 2.0, "H's_rate_over_D's": 2.7}, "250 °C": {"prefactor_THz": 110.0, "log10_of_the_rate_per_second": {"r²SCAN": 0.0, "HSE06": 0.4, "DD-PBE0": -0.1, "HISS": -1.0, "HSE06, relaxed": 0.4}, "range_in_decades": 1.4, "H's_rate_over_D's": 1.9}, "400 °C": {"prefactor_THz": 82.0, "log10_of_the_rate_per_second": {"r²SCAN": 3.0, "HSE06": 3.3, "DD-PBE0": 3.0, "HISS": 2.2, "HSE06, relaxed": 3.3}, "range_in_decades": 1.1, "H's_rate_over_D's": 1.7}}}]}], "note_on_the_runs": "A run of rough relaxations has up to four, with the time of all and the steps of the longest.", "run_times": ["rough r²SCAN relaxations of a search, in our DFT code, 15 runs (155 atoms): 215 to 2,072 s each on 4 vCPUs (AMD EPYC, AMD EPYC 9755, Intel Xeon).", "rough r²SCAN bands, with their saddles and descents, in our DFT code, 51 runs (155 atoms): 356 to 6,335 s each on 4 vCPUs (AMD EPYC, AMD EPYC 9755, Intel Xeon).", "r²SCAN saddle search and single point, in our DFT code, 6 runs (155 atoms): 194 to 245 s each on 8 vCPUs (AMD EPYC 9755).", "single points in HSE06, DD-PBE0, HISS, with the search for lower states, in our DFT code, 10 runs (155 atoms): 35 to 57 s each on one H100.", "HSE06 saddle search and single point, in our DFT code, 5 runs (155 atoms): 26 to 37 s each on one H100.", "r²SCAN relaxation and single point, in our DFT code, 5 runs (155 atoms): 154 to 218 s each on 8 vCPUs (AMD EPYC 9755).", "HSE06 relaxation and single point, in our DFT code, 5 runs (155 atoms): 20 to 32 s each on one H100.", "the whole cell's rough r²SCAN force constants, by finite differences, in our DFT code, 7 runs (155 atoms): 143 to 156 s each on one H100."]}